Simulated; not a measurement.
{"material": "amorphous Zr₉₁Ta₉ oxide", "nominal_atomic_percent": {"O": 67.16, "Ta": 2.96, "Zr": 29.89}, "how_its_cells_were_made": "The learned potential PET-MAD-S 1.6 cooled 6 melts of about 99 atoms (starting temperature 3400 to 3800 K) at 75 to 750 K/ps, with its pressure corrected to DFT's, to 45% of their starting temperature, and then to 300 K in a few ps. VASP, in r²SCAN+rVV10 without spin, then relaxed each glass's atoms and volume at 0 K. Springs kept the hot anions from pairing. So fast a quench leaves more disorder than a real glass has, and the composition may really crystallise or unmix.", "cell": "Number 6 of 6. One cell's values scatter about the glass's.", "atoms_in_the_cell": {"O": 68, "Ta": 4, "Zr": 29}, "structure": {"method": "A learned potential's quench, last relaxed in r²SCAN+rVV10 by our DFT code.", "cubic_cell_side_angstrom": 10.883, "positions_angstrom": {"O": [[7.76, 3.78, 6.68], [0.78, 8.05, 3.05], [7.91, 5.16, 0.35], [1.15, 2.98, 2.9], [6.64, 10.12, 8.82], [0.99, 5.19, 4.87], [8.95, 10.11, 2.8], [9.33, 3.54, 1.89], [0.2, 10.18, 4.09], [8.48, 4.06, 4.24], [7.24, 1.63, 3.18], [8.08, 1.41, 5.73], [9.96, 1.61, 3.77], [7.48, 8.31, 10.48], [2.81, 2.93, 4.88], [10.75, 5.78, 0.03], [5.05, 1.95, 4.16], [10.19, 6.43, 6.64], [10.68, 1.74, 8.43], [5.64, 2.1, 6.63], [5.95, 8.24, 6.81], [3.96, 9.61, 9.96], [4.16, 10.46, 4.4], [4.92, 7.11, 9.2], [2.69, 4.3, 10.36], [7.62, 1.67, 8.29], [2.08, 7.21, 9.5], [7.5, 6.37, 5.9], [4.23, 4.45, 7.56], [6.23, 4.25, 2.96], [1.3, 9.14, 0.72], [5.56, 2.1, 9.82], [10.57, 0.46, 1.24], [6.15, 9.03, 2.93], [6.62, 5.37, 8.09], [9.95, 5.81, 3.14], [5.24, 7.1, 4.61], [6.96, 10.24, 4.98], [1.16, 0.01, 9.67], [2.41, 2.01, 7.27], [1.67, 5.37, 7.72], [9.12, 10.61, 9.79], [10.48, 0.48, 6.36], [5.31, 4.48, 5.26], [10.8, 3.14, 5.86], [4.66, 10.69, 7.08], [2.06, 0.25, 5.46], [9.76, 8.39, 1.08], [3.5, 7.1, 7.16], [10.62, 8.28, 8.77], [1.42, 8.01, 5.51], [7.24, 10.83, 1.12], [2.24, 9.38, 7.65], [1.88, 10.79, 2.57], [8.35, 6.86, 8.7], [8.63, 2.0, 10.83], [5.88, 6.94, 1.03], [5.21, 4.56, 10.0], [3.56, 5.65, 2.87], [0.25, 2.76, 10.77], [8.46, 9.83, 6.98], [9.15, 8.4, 4.86], [9.34, 4.19, 8.55], [4.52, 0.21, 1.51], [3.37, 8.57, 2.61], [3.0, 1.51, 10.55], [4.19, 3.03, 1.73], [7.65, 7.11, 2.98]], "Ta": [[10.59, 1.06, 10.23], [10.87, 9.58, 2.18], [8.58, 5.61, 7.3], [4.0, 3.04, 10.81]], "Zr": [[4.75, 7.22, 2.65], [7.02, 8.18, 4.86], [9.2, 10.55, 4.99], [5.66, 0.18, 3.05], [10.7, 7.02, 4.55], [4.16, 3.94, 3.52], [6.84, 3.05, 4.81], [2.94, 10.52, 0.43], [10.52, 3.94, 3.76], [9.72, 4.15, 10.67], [8.79, 1.43, 2.01], [1.1, 1.29, 3.88], [7.69, 8.7, 1.56], [6.7, 0.14, 6.95], [1.28, 0.38, 7.53], [7.93, 5.15, 2.47], [5.29, 6.18, 6.49], [1.73, 3.92, 6.37], [3.42, 5.64, 9.07], [6.61, 6.39, 10.11], [4.28, 8.9, 8.12], [3.91, 1.23, 5.73], [1.32, 7.46, 7.48], [0.42, 7.62, 10.57], [6.03, 3.4, 8.18], [2.37, 9.34, 4.16], [7.1, 0.73, 10.13], [8.57, 8.96, 8.76], [9.3, 2.34, 7.1]]}}, "density": {"method": "The volume that VASP's r²SCAN+rVV10 gave after the learned potential's quench.", "known_error": "It was 4% from the measured density (root mean square) in 45 oxide glasses and dense films.", "g_per_cm3": 5.74}, "thermal_conductivity": {"method": "Calculated by the harmonic theory of Allen and Feldman, in r²SCAN+rVV10 without spin, by our plane-wave PAW DFT code. That relaxed the cell's atoms again at its volume, to 0.003 eV/Å, and found its force constants by perturbation theory, at 500 eV and Γ. They were interpolated to 4×4×4 wavevectors, with the long-ranged forces of the Born charges. A mode's diffusivity sums its couplings to the others by the heat flux, and we gave that sum's delta function a Gaussian's standard deviation of 1.1 meV, which is four spacings of the lower half of the modes. The modes have Bose–Einstein statistics, and the structure is frozen at every temperature. Anharmonicity, the long free paths of sound waves, any electrons' heat and a film's interfaces are left out.", "known_error": "It usually reads low, and it failed its check on films. For about 55 bulk oxide glasses at room temperature, it gave a median 0.8 of the measured value, and 0.65 to 1.1 for eight in ten. About a quarter of those were measured as diffusivities, which we multiplied by our own heat capacities. For 19 oxide and nitride films the median was 0.8 too, but that range was 0.5 to 1.6, and it predicted the changes between one laboratory's films no better than assuming none. In–Zn and In–Ga–Zn oxides read 0.45 to 0.75, and no oxide of Hf or Zr could be checked. Other temperatures are nearly unchecked, and the cold values can be much lower still, as Si₃N₄'s was at 100 K.", "at_300_k_w_per_m_k": 0.962, "along_x_y_and_z_at_300_k_w_per_m_k": [0.886, 1.03, 0.965], "by_temperature_w_per_m_k": {"100 K": 0.446, "150 K": 0.645, "200 K": 0.789, "250 K": 0.89, "300 K": 0.962, "400 K": 1.05, "500 K": 1.1, "600 K": 1.13}}, "dielectric_response": {"method": "Perturbation theory in r²SCAN+rVV10 by our DFT code, on a shifted 2×2×2 mesh, with the ions' part from the harmonic modes at Γ. One soft mode can dominate that part in a cell.", "known_error": "These weren't themselves checked against measurements. In 356 oxide cells both constants were a median 2% above those of a method in VASP, whose static constant erred by about 25% against measured oxides. That one was 1.6 to 1.8 times too high for five of nine films with much La or Zr, and only 0.4 to 0.6 of the four highest measured constants, those of Nb₂O₅, SrTa₂O₆, LaLuO₃ and a bismuth borate.", "electronic_dielectric_constant": 4.61, "static_dielectric_constant": 23.1, "mean_born_charges_e": {"O": -2.54, "Ta": 5.81, "Zr": 5.16}}, "notes_on_the_results": {"remarks": ["2 of the 6 melts showed Bragg peaks at first, and ended amorphous only when cooled again, faster."]}, "run_times": ["r²SCAN+rVV10 relaxation, perturbation theory with a field and Allen–Feldman sums in our DFT code (101 atoms): 638 s on 16 vCPUs (AMD EPYC)."]}